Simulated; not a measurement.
{"formula": "C10H3Br2Cl2IN2", "space_group": "P1", "property": "electric field gradients and quadrupole couplings", "method": {"name": "r²SCAN+rVV10", "program": "dft", "known_error": "In our tests on 74 crystals, 83 quadrupole couplings of various elements lay typically 10% from the measured ones, and within 25% four times in five, though small ones can be far off."}, "notes": ["The gradients are for atoms at rest. Vzz is the tensor's principal value of largest size. A coupling is the size of eQVzz/h, for the isotope's tabulated quadrupole moment Q (Stone, IAEA, INDC(NDS)-0833, 2021). A site's number counts its element's sites in the structure's order.", "Spin–orbit coupling is left out, which can move the gradients at and beside I. In our tests it moved some heavy elements' by next to nothing, and Bi's in Bi₂Se₃ by over half.", "Our tests had no ²H, and no ¹⁴N in a molecule. Where water or a CH₃, NH₃ or NH₄ group turns, a measured coupling is an average, and can be far smaller.", "The remaining notes are on the crystal's structure and ground state.", "In a crystal of molecules, the gap in r²SCAN+rVV10 was typically 35 to 45% narrower than by G₀W₀ in our tests."], "caution": "Some of these results are doubtful; see the notes after them.", "structure": {"cell": {"a": 6.813, "b": 9.011, "c": 11.722, "alpha": 90.53, "beta": 101.25, "gamma": 111.47}, "sites": [["C", "1a", 0, 0, 0], ["C", "1a", 0.0023, 0.852, 0.965], ["C", "1a", 0.0549, 0.4723, 0.3301], ["C", "1a", 0.0562, 0.0569, 0.1252], ["C", "1a", 0.0834, 0.515, 0.4479], ["C", "1a", 0.2688, 0.1412, 0.1836], ["C", "1a", 0.2896, 0.6054, 0.5124], ["C", "1a", 0.3143, 0.1828, 0.3026], ["C", "1a", 0.334, 0.664, 0.6368], ["C", "1a", 0.3467, 0.8177, 0.6681], ["C", "1a", 0.3747, 0.5717, 0.7268], ["C", "1a", 0.4049, 0.8751, 0.7848], ["C", "1a", 0.4155, 0.5916, 0.3385], ["C", "1a", 0.4324, 0.6409, 0.842], ["C", "1a", 0.4613, 0.6443, 0.4559], ["C", "1a", 0.8911, 0.0332, 0.7966], ["C", "1a", 0.8953, 0.0221, 0.1891], ["C", "1a", 0.9386, 0.8028, 0.8455], ["C", "1a", 0.9403, 0.0896, 0.9133], ["C", "1a", 0.9585, 0.0726, 0.3075], ["H", "1a", 0.4176, 0.995, 0.8108], ["H", "1a", 0.4792, 0.2451, 0.3502], ["H", "1a", 0.6246, 0.7133, 0.5024], ["H", "1a", 0.7278, 0.9563, 0.1479], ["H", "1a", 0.8498, 0.1034, 0.728], ["H", "1a", 0.8951, 0.4058, 0.2775], ["N", "1a", 0.16, 0.1482, 0.364], ["N", "1a", 0.2197, 0.511, 0.276], ["N", "1a", 0.4492, 0.7881, 0.8696], ["N", "1a", 0.8888, 0.8908, 0.764], ["I", "1a", 0.0995, 0.7117, 0.0879], ["I", "1a", 0.3451, 0.3369, 0.6848], ["Br", "1a", 0.2846, 0.9504, 0.5537], ["Br", "1a", 0.4966, 0.1949, 0.1029], ["Br", "1a", 0.843, 0.4507, 0.5187], ["Br", "1a", 0.9246, 0.2881, 0.9517], ["Cl", "1a", 0.4888, 0.5356, 0.9571], ["Cl", "1a", 0.6262, 0.633, 0.2661], ["Cl", "1a", 0.7612, 0.0355, 0.3894], ["Cl", "1a", 0.9147, 0.6149, 0.7966]], "relaxed_in": "r²SCAN+rVV10", "starting_structure": "a measured one from the Crystallography Open Database"}, "values": {"sites": {"C1": {"Vzz_1e21_V_per_m2": 2.22, "asymmetry": 0.18}, "C2": {"Vzz_1e21_V_per_m2": -1.95, "asymmetry": 0.2}, "C3": {"Vzz_1e21_V_per_m2": 2.6, "asymmetry": 0.8}, "C4": {"Vzz_1e21_V_per_m2": 2.49, "asymmetry": 0.41}, "C5": {"Vzz_1e21_V_per_m2": -2.97, "asymmetry": 0.69}, "C6": {"Vzz_1e21_V_per_m2": -2.99, "asymmetry": 0.69}, "C7": {"Vzz_1e21_V_per_m2": 2.51, "asymmetry": 0.42}, "C8": {"Vzz_1e21_V_per_m2": 2.63, "asymmetry": 0.82}, "C9": {"Vzz_1e21_V_per_m2": 2.16, "asymmetry": 0.19}, "C10": {"Vzz_1e21_V_per_m2": -2.83, "asymmetry": 0.67}, "C11": {"Vzz_1e21_V_per_m2": -2.07, "asymmetry": 0.46}, "C12": {"Vzz_1e21_V_per_m2": 2.41, "asymmetry": 0.75}, "C13": {"Vzz_1e21_V_per_m2": -2.64, "asymmetry": 0.4}, "C14": {"Vzz_1e21_V_per_m2": -2.07, "asymmetry": 0.43}, "C15": {"Vzz_1e21_V_per_m2": 2.37, "asymmetry": 0.3}, "C16": {"Vzz_1e21_V_per_m2": 2.49, "asymmetry": 0.77}, "C17": {"Vzz_1e21_V_per_m2": 2.37, "asymmetry": 0.31}, "C18": {"Vzz_1e21_V_per_m2": -2.15, "asymmetry": 0.55}, "C19": {"Vzz_1e21_V_per_m2": -2.87, "asymmetry": 0.66}, "C20": {"Vzz_1e21_V_per_m2": -2.68, "asymmetry": 0.46}, "H1": {"Vzz_1e21_V_per_m2": 2.77, "asymmetry": 0.08, "isotope": "2H", "quadrupole_coupling_size_MHz": 0.191, "highest_NQR_line_MHz": 0.147}, "H2": {"Vzz_1e21_V_per_m2": 2.76, "asymmetry": 0.08, "isotope": "2H", "quadrupole_coupling_size_MHz": 0.191, "highest_NQR_line_MHz": 0.147}, "H3": {"Vzz_1e21_V_per_m2": 2.81, "asymmetry": 0.07, "isotope": "2H", "quadrupole_coupling_size_MHz": 0.194, "highest_NQR_line_MHz": 0.149}, "H4": {"Vzz_1e21_V_per_m2": 2.81, "asymmetry": 0.07, "isotope": "2H", "quadrupole_coupling_size_MHz": 0.194, "highest_NQR_line_MHz": 0.149}, "H5": {"Vzz_1e21_V_per_m2": 2.79, "asymmetry": 0.08, "isotope": "2H", "quadrupole_coupling_size_MHz": 0.193, "highest_NQR_line_MHz": 0.148}, "H6": {"Vzz_1e21_V_per_m2": 2.76, "asymmetry": 0.08, "isotope": "2H", "quadrupole_coupling_size_MHz": 0.191, "highest_NQR_line_MHz": 0.147}, "N1": {"Vzz_1e21_V_per_m2": -9.4, "asymmetry": 0.16, "isotope": "14N", "quadrupole_coupling_size_MHz": 4.65, "highest_NQR_line_MHz": 3.68}, "N2": {"Vzz_1e21_V_per_m2": -9.25, "asymmetry": 0.15, "isotope": "14N", "quadrupole_coupling_size_MHz": 4.57, "highest_NQR_line_MHz": 3.6}, "N3": {"Vzz_1e21_V_per_m2": -9.32, "asymmetry": 0.16, "isotope": "14N", "quadrupole_coupling_size_MHz": 4.61, "highest_NQR_line_MHz": 3.64}, "N4": {"Vzz_1e21_V_per_m2": -9.29, "asymmetry": 0.17, "isotope": "14N", "quadrupole_coupling_size_MHz": 4.59, "highest_NQR_line_MHz": 3.64}, "I1": {"Vzz_1e21_V_per_m2": 122, "asymmetry": 0.12, "isotope": "127I", "quadrupole_coupling_size_MHz": 2031, "highest_NQR_line_MHz": 608}, "I2": {"Vzz_1e21_V_per_m2": 120, "asymmetry": 0.15, "isotope": "127I", "quadrupole_coupling_size_MHz": 1993, "highest_NQR_line_MHz": 595}, "Br1": {"Vzz_1e21_V_per_m2": 77.2, "asymmetry": 0.07, "isotope": "79Br", "quadrupole_coupling_size_MHz": 576, "highest_NQR_line_MHz": 288}, "Br2": {"Vzz_1e21_V_per_m2": 77.0, "asymmetry": 0.08, "isotope": "79Br", "quadrupole_coupling_size_MHz": 574, "highest_NQR_line_MHz": 288}, "Br3": {"Vzz_1e21_V_per_m2": 77.9, "asymmetry": 0.1, "isotope": "79Br", "quadrupole_coupling_size_MHz": 581, "highest_NQR_line_MHz": 291}, "Br4": {"Vzz_1e21_V_per_m2": 77.7, "asymmetry": 0.12, "isotope": "79Br", "quadrupole_coupling_size_MHz": 580, "highest_NQR_line_MHz": 291}, "Cl1": {"Vzz_1e21_V_per_m2": 35.6, "asymmetry": 0.21, "Vzz_axis": "towards a neighbouring C", "isotope": "35Cl", "quadrupole_coupling_size_MHz": 70.3, "highest_NQR_line_MHz": 35.4}, "Cl2": {"Vzz_1e21_V_per_m2": 35.1, "asymmetry": 0.19, "Vzz_axis": "towards a neighbouring C", "isotope": "35Cl", "quadrupole_coupling_size_MHz": 69.3, "highest_NQR_line_MHz": 34.9}, "Cl3": {"Vzz_1e21_V_per_m2": 34.8, "asymmetry": 0.17, "Vzz_axis": "towards a neighbouring C", "isotope": "35Cl", "quadrupole_coupling_size_MHz": 68.7, "highest_NQR_line_MHz": 34.5}, "Cl4": {"Vzz_1e21_V_per_m2": 35.3, "asymmetry": 0.21, "Vzz_axis": "towards a neighbouring C", "isotope": "35Cl", "quadrupole_coupling_size_MHz": 69.7, "highest_NQR_line_MHz": 35.1}}}, "ground_state": {"method": "r²SCAN+rVV10", "program": "dft", "energy_above_hull_meV_per_atom": 297, "magnetic_order": "none"}, "notes_on_the_results": {"notes": ["By Löwdin's projections, Cl1's p orbital along the axis of Vzz holds 1.26 electrons, and the two across it 1.92 each on average; Cl2's p orbital along the axis of Vzz holds 1.27 electrons, and the two across it 1.93 each on average; Cl4's p orbital along the axis of Vzz holds 1.26 electrons, and the two across it 1.92 each on average. These counts move charge from anions to cations, so they compare only between sites with like neighbours, and to about 0.03 electron. In our tests such counts followed large changes of a gradient, but not always those of about 10%.", "Where the asymmetry is near 1, Vzz's sign and axis say little."]}, "run_times": {"this_property": ["r²SCAN+rVV10 single point with electric field gradients (40 atoms, 72 k-points): 42 s on 16 vCPUs (AMD EPYC).", "r²SCAN+rVV10 single point (40 atoms, 72 k-points): 55 s on 16 vCPUs (AMD EPYC).", "Together these used 26 vCPU-minutes."]}}